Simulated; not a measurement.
{"material": "amorphous Ta₆₈Si₁₃Ti₁₃Ga₆ oxide", "family": "optical oxide films and glasses", "design": {"base": "Ta", "second": "Si", "second_percent": 13, "third": "Ti", "third_percent": 13, "fourth": "Ga", "fourth_percent": 6}, "nominal_atomic_percent": {"Ga": 1.81, "O": 69.79, "Si": 3.93, "Ta": 20.54, "Ti": 3.93}, "method": "The learned potential PET-MAD-S 1.6 cooled 6 melts of about 100 atoms (starting temperature 3900 to 4500 K) at 86 to 98 K/ps, with its pressure corrected to DFT's, to 45% of their starting temperature, and then to 300 K in a few ps. r²SCAN+rVV10 then relaxed each glass's atoms and volume at 0 K. Springs kept the hot anions from pairing. So fast a quench leaves more disorder than a real glass has, and the composition may really crystallise or unmix. VASP then calculated the cells in r²SCAN+rVV10 at one k-point, without spin. A cell counts as relaxed if no force is over 0.15 eV/Å. A learned potential proposes how the ions follow a strain or a field, and directions in which it slides are pinned. That can leave one cell's modulus a fifth too high. The moduli are Voigt's averages, an upper bound. Neighbours are counted within 1.32 times the cation's usual distance to its three nearest anions, and their means are over the cations. The mean bond length averages each kind of bond's median. The formation energy is from the elements' crystals and molecules, whose runs had their own cutoff and k-meshes, with no correction. The electrons' responses are plain r²SCAN's. The spectrum is of independent electrons on a finer mesh, with the empty bands raised by HSE06's shift. Tauc's line is fitted where α is 30,000 to 200,000 per cm, and no gap is given where it ends well below the cells' lowest transitions. The index is at 633 nm, from ε∞ in a finite field, with that spectrum's dispersion.", "check_against_measurements": {"summary": "Against measurements on dense films and bulk glasses of oxides and oxynitrides, this method's mean error, and its root-mean-square error in a change, were: density 1% low and 5% (45 cases); Young's modulus 18% low and 21% (29 cases); index 1% high and 3% (34 cases); dielectric constant κ 3% low and 37% (76 cases); Tauc gap 13% low and 23% (31 cases, and 1 with no value). Over amorphous materials of all sorts, they were 1% high and 2% for 50 bond lengths, and 1% high and 13% for 53 coordination numbers. No formation energy or thermal conductivity was compared.", "properties": {"density": {"bar": "met", "least_change_taken_as_resolved": "12%"}, "Young's modulus": {"bar": "missed, with an error in a change of 21% (23% among films), against a bar of 11% and 64% for predicting no change", "least_change_taken_as_resolved": "26%"}, "refractive index": {"bar": "missed, with an error in a change of 4.1% among films, against a bar of 3.5% and 19% for predicting no change", "least_change_taken_as_resolved": "7%"}, "dielectric constant κ": {"bar": "missed, with an error in a change of 37% (45% among films), against a bar of 15% and 90% for predicting no change", "least_change_taken_as_resolved": "57%"}, "Tauc gap": {"bar": "missed, with an error in a change of 23%, against a bar of 9% and 39% for predicting no change", "least_change_taken_as_resolved": "26%"}, "mean bond length": {"bar": "missed, with an error in a change of 2.7% among films, against a bar of 2% and 22% for predicting no change", "least_change_taken_as_resolved": "4%"}, "mean coordination number": {"bar": "missed, with an error in a change of 13% (15% among films), against a bar of 10% and 69% for predicting no change", "least_change_taken_as_resolved": "17%"}}}, "density_g_per_cm3": {"mean": 6.299, "standard_error": 0.148, "cells": 6}, "youngs_modulus_gpa": {"mean": 84.804, "standard_error": 4.99, "cells": 5}, "refractive_index": {"mean": 2.015, "standard_error": 0.028, "cells": 4}, "static_dielectric_constant": {"mean": 15.925, "standard_error": 1.548, "cells": 4}, "tauc_gap_ev": {"mean": 4.597, "standard_error": 0.089, "cells": 4}, "mean_coordination": {"mean": 5.282, "standard_error": 0.057, "cells": 6}, "mean_bond_length_angstrom": {"mean": 1.912, "standard_error": 0.006, "cells": 6}, "formation_energy_ev_per_atom": {"mean": -2.99, "standard_error": 0.006, "cells": 6}, "reuss_lower_bound_on_youngs_modulus_gpa": 74.867, "neighbours": {"Ga": {"O": {"number": 4.364, "median_distance_angstrom": 1.87}}, "O": {"Ga": {"number": 0.115, "median_distance_angstrom": 1.87}, "Si": {"number": 0.22, "median_distance_angstrom": 1.623}, "Ta": {"number": 1.663, "median_distance_angstrom": 1.955}, "Ti": {"number": 0.289, "median_distance_angstrom": 1.899}}, "Si": {"O": {"number": 4.0, "median_distance_angstrom": 1.623}}, "Ta": {"O": {"number": 5.65, "median_distance_angstrom": 1.955}}, "Ti": {"O": {"number": 5.042, "median_distance_angstrom": 1.899}}}, "spectrum": {"note": "Near and below the gap it includes the defect states that so fast a quench leaves.", "photon_energy_ev": [3.6, 4.1, 4.6, 5.1, 5.6, 6.1, 6.6, 7.1, 7.6], "epsilon_2": [0.0, 0.0, 0.036, 0.57, 2.086, 3.72, 4.553, 4.731, 4.558]}, "notes_on_the_results": {"remarks": ["Cell 5 gave no elastic constants.", "HSE06's highest filled and lowest empty levels at Γ, which may be a defect's, lie 4.56, 4.44, 4.58, 4.51 eV apart in the cells. It puts the six levels on each side of the gap 1.17 eV further apart, on average, than r²SCAN does.", "Tauc's line is fitted to the cells' mean r²SCAN spectrum of independent electrons, raised by that much, where α is 30,000 to 200,000 cm⁻¹. α first reaches 10,000 cm⁻¹ at 4.75 eV and 100,000 cm⁻¹ at 5.30 eV.", "The cells' own indices are 2.011, 2.094, 1.985, 1.968, and those cells' mean density is 6.188 g/cm³."]}, "run_times": ["melt and quench on the learned potential PET-MAD-S 1.6 (with VASP's single points, to correct its pressure), 6 runs (99 to 103 atoms): 4,525 to 6,183 s each on 4 vCPUs (AMD EPYC, Intel Xeon).", "r²SCAN+rVV10 relaxation in VASP, 6 runs (99 to 103 atoms): 1,113 to 4,307 s each on 16 vCPUs (AMD EPYC, Intel Xeon).", "r²SCAN response to a field in VASP, 4 runs (99 to 100 atoms): 1,209 to 3,255 s each on 16 vCPUs (AMD EPYC, Intel Xeon).", "r²SCAN response to a field in VASP (again, by damped steps, as the Born charges had missed their sum rule), 3 runs (99 to 100 atoms): 1,756 to 2,871 s each on 16 vCPUs (AMD EPYC, Intel Xeon).", "r²SCAN+rVV10 force constants in VASP, 4 runs (99 to 100 atoms): 1,026 to 1,586 s each on 16 vCPUs (AMD EPYC, Intel Xeon).", "r²SCAN+rVV10 elastic constants in VASP, 6 runs (99 to 103 atoms): 1,699 to 2,711 s each on 16 vCPUs (AMD EPYC, Intel Xeon).", "HSE06 levels in VASP, 4 runs (99 to 100 atoms): 226 to 337 s each on 16 vCPUs (AMD EPYC, Intel Xeon).", "r²SCAN optical spectrum in VASP, 4 runs (99 to 100 atoms): 489 to 1,766 s each on 16 vCPUs (AMD EPYC, Intel Xeon)."]}